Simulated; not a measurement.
{"material": "A free film of monoclinic (P2₁/c) ZrO2 with (111) faces, 5 layers of cations thick, at its crystal's own lattice, with 1 × (NH3 taken up) on each face of the cell", "series": ["A free film of monoclinic (P2₁/c) ZrO2 with (111) faces, 5 layers of cations thick, at its crystal's own lattice, with both faces ended alike. What changes is the ending.", "A free film of a compound in the phase monoclinic (P2₁/c) with (111) faces, 5 layers of cations thick, at its crystal's own lattice, with 1 × (NH3 taken up) on each face of the cell. What changes is the compound.", "A free film of ZrO2 with faces that come from the fluorite cube's {111}, 5 layers of cations thick, at its crystal's own lattice, with 1 × (NH3 taken up) on each face of the cell. What changes is the phase and its face.", "A free film of monoclinic (P2₁/c) ZrO2 with (111) faces, 5 layers of cations thick, at its crystal's own lattice, with n × (NH3 taken up) on each face of the cell. What changes is the number n."], "method": "Plane-wave PAW DFT in VASP 6.6.1, with static nuclei and a 600 eV cutoff, on a neutral periodic film of Zr20O40H6N2 with 14 Å of vacuum and a dipole correction. It was cut from the crystal's r²SCAN+rVV10 structure (indexed on a cell of 5.130, 5.234 and 5.291 Å at 90.0°, 99.1° and 90.0°), with a face of 7.328 × 7.442 Å at 115.0°. Energies are on a 1×2 k-mesh that is shifted off Γ. Levels are on a 2×2 one with Γ, which can miss a band's edge, and so are HSE06's energies, as differences from r²SCAN+rVV10's. One-shot HSE06 is HSE06's energy and levels on r²SCAN+rVV10's orbitals, without self-consistency. There is no vibrational energy, substrate or electrode. The learned potential PET-MAD, with an electrostatic term of ours, relaxed 505 arrangements of a face on 1 cut of the crystal, with the inside held, and then 38 whole films. With its steps, r²SCAN+rVV10 relaxed 2 structures, and this is the lowest that keeps the phase. The others ended +0.19 eV from it. No larger cell was searched, and no other phase unless the film fell into it. Every atom was free, with no symmetry. The other functionals' values are single points on that structure and on its crystal's. By our own marks, a film keeps its phase if at most a twentieth of its middle layers' bonds break, as few are new, and as vectors they lie within 0.42 Å of the crystal's on average. A bond that moves by over 1.2 Å counts as broken.", "known_errors": ["r²SCAN+rVV10's adsorption energies of water, with no vibrations, against 10 heats measured on oxides' powders: 39% off on average (our mark is 25%), and 10 are too large in size; the changes between them are 59% off (mark 50%), and 26 of 33 go the right way. This missed our marks.", "r²SCAN+rVV10's adsorption energies of water and ammonia, with no vibrations, against 6 from thermal desorption off single faces of TiO2 and MgO: 24% off on average (our mark is 25%), and 5 are too large in size; the changes between them are 40% off (mark 50%), and 6 of 6 go the right way. This met our marks.", "r²SCAN+rVV10's surface energies with water, against 7 measured on powders: 62% off on average (our mark is 25%), and 0 are too large in size; the changes between them are 92% off (mark 50%), and 13 of 17 go the right way. This missed our marks.", "The crystals' ionisation energies in HSE06, one-shot or self-consistent, against 9 from photoemission on oxides and GaN: 7% off on average (our mark is 10%), and 3 are too large in size; the changes between them are 71% off (mark 50%), and 24 of 27 go the right way. This missed our marks.", "A search with twice the effort, from another seed, found a lower form, by over 0.02 J/m², in 3 of 34 films with an ending or moved ions that keep their phase. The largest gain was 0.09 J/m², or 8% of their mean surface energy.", "The records give the forms so found, but a film with no such start may have missed as much.", "With hydrogen on the faces, the levels depend on which of several nearly tied arrangements is lowest. In 33 of our first 94 watered films with several forms, those within 0.1 eV of each other differed by over 0.5 eV in the vacuum's step, and by up to 1.9 eV, or 30% of an ionisation energy.", "In PBEsol, Quantum ESPRESSO's energies for each area differ from VASP's by 1.1% on average, in 82 of our bare films.", "On average over the 319 of our bare ZrO2 films that had both, one-shot HSE06 differs from self-consistent HSE06 by 0.2% in the energy for each area, +0.05 eV (+0.6%) in the ionisation energy and +0.12 eV (+2.4%) in the gap."], "thickness_at_the_crystal's_density_nm": 1.42, "r²SCAN+rVV10_phase": "Of the 56 bonds that its middle has as cut, it has broken 0, and it has made 0 new. As vectors they lie 0.05 Å from the crystal's. The coordination there is 6.7. So it keeps its phase.", "energies": {"about": "The film's energy over that of its crystal and the gases, for the area of its two faces, so it's their mean. The cell takes up 2 NH3, as free molecules at 0 K.", "surface_energy_J_per_m2": {"r²SCAN+rVV10": 1.065, "r²SCAN": 0.892, "PBEsol": 0.828, "LDA": 0.947, "one-shot HSE06": 0.84, "spread_as_percent_of_the_main_value": 22}, "the_compound's_usual_phase": "monoclinic (P2₁/c)", "the_film's_energy_over_that_phase's_crystal_and_the_gases_meV_per_cation": {"r²SCAN+rVV10": 328.4, "r²SCAN": 275.2, "PBEsol": 255.2, "LDA": 292.0, "one-shot HSE06": 259.1}, "coverage": "2.02 × (NH3 taken up) per nm²", "energy_of_the_change_from_the_bare_film_eV": {"for": "each (NH3 taken up)", "r²SCAN+rVV10": -1.539, "r²SCAN": -1.382, "PBEsol": -1.404, "LDA": -1.765, "one-shot HSE06": -1.24, "methods_agree_on_the_sign": "yes"}}, "r²SCAN+rVV10_stress": {"about": "The film's stress beyond its crystal's, as the mean of its two faces. It's positive where a face would shrink, and x is along the cell's first axis.", "surface_stress_N_per_m": {"xx": 4.2, "yy": 1.53, "xy": -1.09}}, "levels_eV": {"the_top's_vacuum_over_the_bottom's": {"r²SCAN+rVV10": 0.0, "r²SCAN": 0.0, "PBEsol": 0.0, "LDA": 0.0}, "about_the_edges": "Against the vacuum beside each face. The film's own edges are its last filled and first empty levels, wherever in the film they lie. The crystal's edges are those of the bulk, placed by the mean potential at the middle layers' cations, so they leave out surface states and confinement.", "the_film's_own_edges": {"r²SCAN+rVV10": {"top": {"ionisation_energy": 6.03, "electron_affinity": 1.75}, "bottom": {"ionisation_energy": 6.03, "electron_affinity": 1.75}, "gap": 4.29}, "one-shot HSE06": {"top": {"ionisation_energy": 6.78, "electron_affinity": 1.31}, "bottom": {"ionisation_energy": 6.78, "electron_affinity": 1.31}, "gap": 5.47}}, "the_crystal's_edges": {"r²SCAN+rVV10": {"top": {"ionisation_energy": 6.06, "electron_affinity": 1.92}, "bottom": {"ionisation_energy": 6.06, "electron_affinity": 1.92}, "gap": 4.15}, "one-shot HSE06": {"top": {"ionisation_energy": 6.79, "electron_affinity": 1.48}, "bottom": {"ionisation_energy": 6.79, "electron_affinity": 1.48}, "gap": 5.31}}, "change_in_the_crystal's_ionisation_energy_from_the_bare_film_as_the_faces'_mean": {"r²SCAN+rVV10": -1.14, "one-shot HSE06": -1.14, "methods_agree_on_the_sign": "yes"}}, "r²SCAN+rVV10_structure": {"about": "Coordinations are Hoppe's effective ones, with their weighted bond lengths. An anion's charge is Bader's, with its hydrogens'. A face's anions are those down to 1.2 Å under its outer layer of cations.", "space_group_within_0.05_A": "P-1", "its_cut_leaves_two_like_faces": true, "the_crystal": {"coordination": 6.7, "bond_A": 2.143, "bader_charge_e": 2.67, "anions": ["4 O on 3 cations at 2.10 Å, -1.31 e", "4 O on 4 cations at 2.21 Å, -1.36 e"]}, "layers_of_cations_from_the_top": {"coordination": [5.8, 6.6, 6.7, 6.6, 5.8], "bond_A": [2.131, 2.139, 2.141, 2.139, 2.131], "bader_charge_e": [2.64, 2.67, 2.67, 2.67, 2.64]}, "spacings_between_them_A": [2.837, 2.846, 2.846, 2.837], "their_changes_from_the_crystal's_percent": [0.0, 0.3, 0.3, 0.0], "each_face's_anions_and_any_foreign_ones_inside": {"top": ["1 NH3 on 1 cation at 2.34 Å, +0.07 e", "2 O on 2 cations at 2.03 Å, -1.29 e", "4 O on 3 cations at 2.16 Å, -1.34 e", "2 O on 4 cations at 2.22 Å, -1.35 e"], "bottom": ["1 NH3 on 1 cation at 2.34 Å, +0.07 e", "2 O on 2 cations at 2.03 Å, -1.29 e", "4 O on 3 cations at 2.16 Å, -1.34 e", "2 O on 4 cations at 2.22 Å, -1.35 e"]}, "cell_A": [[7.328, 0.0, 0.0], [-3.15, 6.743, 0.0], [0.0, 0.0, 30.7]], "fractional_positions": {"H": "0.7883 0.4129 0.7713; 0.7215 0.5979 0.7664; 0.5693 0.3745 0.7472; 0.9986 0.7819 0.2528; 0.8463 0.5584 0.2337; 0.7797 0.7435 0.2287", "N": "0.7186 0.4745 0.7517; 0.8493 0.6819 0.2483", "O": "0.3352 0.2481 0.7213; 0.9862 0.3411 0.7128; 0.5351 0.9766 0.7112; 0.9619 0.8559 0.7045; 0.1824 0.6732 0.6701; 0.5825 0.5447 0.6669; 0.1246 0.1656 0.6512; 0.7615 0.2712 0.6475; 0.7104 0.9147 0.6300; 0.3518 0.0079 0.6232; 0.9013 0.6535 0.6167; 0.3033 0.5009 0.6099; 0.5381 0.3355 0.5756; 0.9417 0.1827 0.5690; 0.4890 0.8272 0.5628; 0.1416 0.9276 0.5538; 0.0600 0.5638 0.5390; 0.7160 0.6701 0.5313; 0.2637 0.3190 0.5219; 0.6646 0.1632 0.5169; 0.9035 0.9938 0.4832; 0.3043 0.8380 0.4781; 0.8520 0.4868 0.4687; 0.5081 0.5931 0.4610; 0.4265 0.2293 0.4462; 0.0790 0.3297 0.4372; 0.6263 0.9742 0.4311; 0.0299 0.8215 0.4244; 0.2647 0.6560 0.3902; 0.6667 0.5034 0.3834; 0.2163 0.1490 0.3768; 0.8575 0.2422 0.3701; 0.8065 0.8857 0.3526; 0.4434 0.9913 0.3489; 0.9855 0.6122 0.3332; 0.3856 0.4836 0.3299; 0.6060 0.3009 0.2956; 0.0328 0.1803 0.2888; 0.5818 0.8158 0.2872; 0.2327 0.9086 0.2787", "Zr": "0.2730 0.9953 0.6895; 0.8111 0.0539 0.6881; 0.8638 0.5382 0.6823; 0.2728 0.4328 0.6807; 0.6254 0.6482 0.5997; 0.1870 0.7157 0.5956; 0.6570 0.1228 0.5900; 0.2159 0.1874 0.5856; 0.9864 0.3078 0.5042; 0.5519 0.3808 0.5028; 0.0160 0.7761 0.4972; 0.5816 0.8491 0.4958; 0.3521 0.9695 0.4145; 0.9112 0.0343 0.4101; 0.3811 0.4412 0.4044; 0.9427 0.5088 0.4003; 0.2952 0.7241 0.3193; 0.7042 0.6186 0.3178; 0.7569 0.1030 0.3119; 0.2949 0.1615 0.3105"}}, "run_times": ["a crystal's r²SCAN+rVV10 relaxation in VASP, with steps from PET-MAD (12 atoms): 274 s on 16 vCPUs (AMD EPYC).", "a search of the faces with the learned potential PET-MAD, 5 runs (60 to 68 atoms): 219 to 495 s each on 16 vCPUs (AMD EPYC, Intel Xeon).", "a film's r²SCAN+rVV10 relaxation in VASP, with steps from PET-MAD, 3 runs (60 to 68 atoms): 709 to 1,033 s each on 16 vCPUs (AMD EPYC, Intel Xeon).", "relaxations with the learned potential PET-MAD, 2 runs (60 to 68 atoms): 36 to 49 s each on 8 vCPUs (AMD EPYC).", "a film's single points in VASP, in r²SCAN+rVV10, r²SCAN, PBEsol and the LDA, with Bader's charges by critic2, 2 runs (60 to 68 atoms): 962 to 1,409 s each on 16 vCPUs (Intel Xeon).", "a film's one-shot HSE06 single point in VASP, after one in r²SCAN+rVV10 (68 atoms): 1,085 s on 32 vCPUs (AMD EPYC).", "a crystal's single points in VASP, in r²SCAN+rVV10, r²SCAN, PBEsol and the LDA, with Bader's charges by critic2 (12 atoms): 274 s on 8 vCPUs (AMD EPYC).", "a crystal's one-shot HSE06 single point in VASP, after one in r²SCAN+rVV10, 2 runs (12 atoms): 165 to 197 s each on 8 vCPUs (AMD EPYC, Intel Xeon).", "a crystal's single points in VASP, in r²SCAN+rVV10, r²SCAN, PBEsol and the LDA, with Bader's charges by critic2 (12 atoms): 179 s on 16 vCPUs (AMD EPYC).", "a film's one-shot HSE06 single point in VASP, after one in r²SCAN+rVV10 (60 atoms): 1,140 s on 16 vCPUs (AMD EPYC).", "a molecule's r²SCAN+rVV10 relaxation in VASP, and its single points in the other functionals (4 atoms): 344 s on 16 vCPUs (Intel Xeon)."]}